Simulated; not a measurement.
{"subject": "Diffusion of one W adatom on bare β-Mo₂N(001)", "series": ["Adatoms on bare β-Mo₂N(001), in which the adatom changes", "W adatoms on bare faces of compounds and semiconductors, in which the substrate changes"], "substrate": "The cell has Mo₆₄N₃₂ and one adatom, in 12.01 × 12.01 Å at 90°, and is 21.9 Å high. The slab was cut from the bulk crystal, with 4 atomic layers. The lowest 2 are held at the bulk's places. The best arrangements from annealing with the learned potential PET-MAD-S were at most 0.01 eV lower in DFT. Its lattice constants are r²SCAN+rVV10's. In r²SCAN+rVV10 this slab is slightly lower with weak magnetic moments, which may be an artefact of the functional. The clean slab was relaxed in each semilocal method, also from one random shake, which found nothing lower by over 0.02 eV.", "method": {"rev-vdW-DF2": "Plane-wave PAW in the DFT code, with a cutoff of 510 eV (the middle of a smooth one), 3 × 3 k-points centred on Γ, Gaussian smearing of 0.15 eV extrapolated to zero, and a dipole correction. Sites and saddles were run without spin, unless a test of each found a lower magnetic state. Each site and saddle is converged to 0.03 eV/Å on DFT's own forces, and each saddle's DFT curvature along its path is negative or nearly zero, unless a doubt says otherwise. Forces had an SCF tolerance of 1e-6 eV an atom, which is looser than the default. Each energy had the default, and the program's search for lower electronic states. In a magnetic slab that search keeps the order of the slab's moments.", "r²SCAN+rVV10": "Converged in the same way in the same cell, with a cutoff of 510 eV. Its points began at rev-vdW-DF2's, and it had no search of its own for other sites or paths.", "RPBE": "Converged in the same way in the same cell, with a cutoff of 510 eV. Its points began at rev-vdW-DF2's, and it had no search of its own for other sites or paths.", "search": "The learned potential PET-MAD-S v1.6.0 and then PET-OMAD-S v1.0.0, corrected to this case's 23 rev-vdW-DF2 points, proposed the structures. From 9 unlike places it found 2 sites and traced 2 paths between sites. Exchange with the surface's atoms isn't covered. Every energy here is DFT's, but which sites a saddle joins, and the stability of each point in other directions, rest on that corrected potential.", "left_out": "The energies have no zero-point or thermal part, and no spin–orbit coupling. The cell is neutral, and the surface has no defects but those named."}, "known_errors": ["Against 87 measured barriers on flat faces, mostly of metals, r²SCAN+rVV10's median error is 26% (0.08 eV), more often too high than too low, which misses our mark of 20%. Between cases that share an adatom or a substrate and differ by over 0.1 eV, it has the right order in 169 of 186 pairs, with a mean error of 47% of the mean difference. The measurements have errors too, and those of different laboratories sometimes differ severalfold. Only 9 of them aren't on metals (Ge(001), Si(001), TiO2(110), graphene), and there the median error is 31% (0.09 eV), or 26% in PBEsol.", "Against 26 measured adsorption energies of metal atoms, nearly all on metals, r²SCAN+rVV10's median error is 26% (0.53 eV; always guessing the measured median gives 15%), and it binds too strongly in 21. That misses our mark of 10%.", "A harder search from other starts, begun on another potential, was made for 19 random cases of this sort (4 slower ones, on the less symmetric faces above all, had not ended, and may do worse). It changed 1 of 18 barriers by over 0.03 eV (+0.12 eV), and 3 more had a value in only one of the searches. Rearranged structures are only met by chance, and it met one over 0.1 eV below the usual search's lowest in 4 of those cases. In one its lowest site was 0.1 eV (3%) lower.", "Thicker or wider slabs of this sort weren't tried with an adatom."], "meanings": "An adsorption energy is from the clean slab and the free atom, and is negative where the atom binds. A barrier for hopping is the highest saddle on the lowest route that was found from the adatom's lowest site to a copy of it, less that site's energy. A structure counts as rearranged, and not as a site, if an atom of the slab has left its place, or if the adatom lies over 2 Å below where it would touch the slab from above (by covalent radii).", "doubts": ["Some of these results are doubtful; see the notes after them."], "energies_eV": {"barrier for hopping, in the easiest direction": {"rev-vdW-DF2": 1.111, "r²SCAN+rVV10": 1.114, "RPBE": 1.004}, "adsorption energy": {"rev-vdW-DF2": -6.049, "r²SCAN+rVV10": -5.322, "RPBE": -4.709}, "adsorption energy in the rearranged structure": {"rev-vdW-DF2": -6.853}}, "agreement_between_methods": ["The barrier for hopping spans 0.110 eV among these 3 methods, or 10% of their mean size.", "The adsorption energy spans 1.340 eV among these 3 methods, or 25% of their mean size.", "They agree on the sign of each energy that more than one of them gives."], "rates_per_second": {"about": "At 25, 100, 250 and 400 °C, for crossing one copy of that saddle from the site that its barrier counts from, by transition-state theory with no tunnelling or recrossing. Every method takes rev-vdW-DF2's prefactors, which treat the adatom alone, on a held slab, as a quantum harmonic oscillator. The prefactors haven't been checked against measurements, and an error of 0.1 eV in a barrier changes a rate 49-fold at 25 °C and 5.6-fold at 400 °C.", "hopping, in the easiest direction": {"prefactor": "2.0e12, 2.0e12, 2.0e12, 2.0e12 (from vibrations of 2.8, 3.0 and 3.9 THz at the site, and 3.3 and 5.0 THz across the saddle)", "rev-vdW-DF2": "3.3e-7, 1.9e-3, 3.9e1, 9.5e3", "r²SCAN+rVV10": "2.9e-7, 1.8e-3, 3.7e1, 9.0e3", "RPBE": "2.1e-5, 5.4e-2, 4.2e2, 6.0e4", "fastest_over_slowest": "72, 31, 11, 6.7"}}, "routes_in_rev-vdW-DF2": {"barrier for hopping, in the easiest direction": "Routes of this height span the whole plane. On the corrected potential one of them has 2 moves, of 2.6 and 2.6 Å, and advances by (3.0, 3.0) Å."}, "sites_and_saddles_in_rev-vdW-DF2": {"lowest site": {"nearest_neighbours_A": "2 Mo at 2.51, 2 Mo at 2.55", "height_over_the_clean_slab's_outermost_atom_A": 1.12, "most_displaced_atom_of_the_slab": "N, by 0.12 Å", "adatom's_Bader_charge_e": -0.14, "adatom's_Hirshfeld_moment_muB": 0.0, "change_in_the_work_function_eV": -0.1, "atoms_around_the_adatom_A": "W 0.00 0.00 0.00; Mo -1.49 1.49 -1.37; Mo 1.49 -1.49 -1.37; Mo 1.51 1.51 -1.39; Mo -1.51 -1.51 -1.39; Mo 0.00 0.00 -3.17; N -3.10 0.01 -1.18; N -0.01 3.10 -1.19; N 0.01 -3.10 -1.19; N 3.10 -0.01 -1.19; N -1.50 1.50 -3.41; N 1.50 -1.50 -3.41"}, "saddle of the hop": {"energy_over_the_lowest_site_eV": 1.111, "nearest_neighbours_A": "1 N at 2.27, 1 Mo at 2.29, 1 Mo at 2.44", "height_over_the_clean_slab's_outermost_atom_A": 1.4, "most_displaced_atom_of_the_slab": "N, by 0.15 Å", "adatom's_Bader_charge_e": 0.13, "adatom's_Hirshfeld_moment_muB": 0.0, "change_in_the_work_function_eV": -0.14, "adatom's_rough_share_of_the_motion_along_the_path": 0.86, "atoms_around_the_adatom_A": "W 0.00 0.00 0.00; N 0.17 -1.84 -1.33; Mo -1.43 -0.25 -1.77; Mo 1.77 -0.21 -1.67; Mo -1.26 2.62 -1.66; Mo 1.59 2.66 -1.73; N -2.95 1.25 -1.52; Mo 0.23 1.27 -3.51; N 3.24 1.25 -1.44; Mo -1.37 -3.31 -1.67; Mo 0.12 -1.79 -3.55; N 1.65 -0.30 -3.70; Mo 1.65 -3.29 -1.76"}, "other site 1": {"energy_over_the_lowest_site_eV": 0.376, "nearest_neighbours_A": "1 N at 1.94, 1 Mo at 2.33, 2 Mo at 2.78", "height_over_the_clean_slab's_outermost_atom_A": 1.42, "most_displaced_atom_of_the_slab": "N, by 0.40 Å", "adatom's_Bader_charge_e": 0.18, "adatom's_Hirshfeld_moment_muB": 0.0, "change_in_the_work_function_eV": -0.19, "atoms_around_the_adatom_A": "W 0.00 0.00 0.00; N -0.77 0.78 -1.60; Mo 1.11 -1.11 -1.72; Mo -1.99 -1.05 -1.62; Mo 1.05 1.99 -1.63; Mo -2.17 2.17 -1.83; Mo -0.51 0.51 -3.65; N 2.57 -2.56 -1.46"}, "rearranged structure": {"energy_over_the_lowest_site_eV": -0.804, "nearest_neighbours_A": "1 N at 1.90, 1 Mo at 2.43, 1 Mo at 2.51", "height_over_the_clean_slab's_outermost_atom_A": 1.3, "most_displaced_atom_of_the_slab": "N, by 1.75 Å, with its neighbours 1 W at 1.90, 1 Mo at 2.00, 1 Mo at 2.03 Å", "adatom's_Bader_charge_e": 0.29, "adatom's_Hirshfeld_moment_muB": 0.0, "change_in_the_work_function_eV": -0.06, "atoms_around_the_adatom_A": "W 0.00 0.00 0.00; N -1.88 0.11 -0.21; Mo 1.01 -1.44 -1.68; Mo 1.08 1.68 -1.53; Mo -2.08 -1.43 -1.51; Mo -2.06 1.50 -1.63; Mo -0.57 0.11 -3.41; N 0.95 1.56 -3.57; N 2.52 -2.96 -1.34; Mo 2.49 0.12 -3.37"}}, "clean_surface": {"work_function_eV": {"rev-vdW-DF2": 4.14, "r²SCAN+rVV10": 3.77, "RPBE": 3.64}, "top_layer's_d_band_centre_from_the_Fermi_level_eV": {"rev-vdW-DF2": {"Mo": -0.27}}, "largest_Hirshfeld_moment_of_an_atom_muB": {"rev-vdW-DF2": 0.0, "r²SCAN+rVV10": 0.51, "RPBE": 0.0}}, "free_atom": {"moment_muB": {"rev-vdW-DF2": 6.0, "r²SCAN+rVV10": 6.0, "RPBE": 6.0}, "note": "Each is that method's lowest state, while the real atom has 4 unpaired electrons (by ASE's table)."}, "notes_on_the_results": {"doubts": ["The search met a structure in which the atom has gone beneath the surface, or displaced or reacted with its atoms, and which is 0.80 eV lower in rev-vdW-DF2. So any barriers are those of a metastable adatom, and the barrier to that structure, which wasn't calculated, may be lower.", "The clean slab is magnetic in r²SCAN+rVV10 (up to 0.51 μB on an atom), but not in rev-vdW-DF2 and RPBE. That magnetism may be an error of the functional, which its values then carry."]}, "run_times": ["r²SCAN+rVV10 relaxation of a clean slab (96 atoms): 3,805 s on 16 vCPUs (AMD EPYC).", "rev-vdW-DF2 relaxation of a clean slab, 2 runs (96 atoms): 217 to 707 s each on 16 vCPUs (AMD EPYC).", "search for sites and paths on the learned potential PET-MAD-S v1.6.0 (97 atoms): 188 s on 8 vCPUs (Intel Xeon).", "rev-vdW-DF2 single points that steer the search in the DFT code, 5 runs (97 atoms): 88 to 562 s each on 16 vCPUs (AMD EPYC, Intel Xeon, Intel Xeon 6975P-C).", "search for sites and paths on the learned potential PET-OMAD-S v1.0.0, corrected to the DFT points so far, 3 runs (97 atoms): 161 to 266 s each on 8 vCPUs (AMD EPYC, Intel Xeon).", "rev-vdW-DF2 points that settle a minimum, and its search for lower states, in the DFT code, 3 runs (97 atoms): 580 to 817 s each on 16 vCPUs (Intel Xeon, Intel Xeon 6975P-C).", "rev-vdW-DF2 points that settle a saddle, and its search for lower states, in the DFT code (97 atoms): 604 s on 16 vCPUs (AMD EPYC).", "rev-vdW-DF2 single point of a clean slab, with the search for lower states, in the DFT code (96 atoms): 525 s on 16 vCPUs (AMD EPYC).", "rev-vdW-DF2 states of a free atom in the DFT code (1 atoms): 27 s on 8 vCPUs (AMD EPYC).", "rev-vdW-DF2 single points for the adatom's vibrations in the DFT code, 2 runs (97 atoms): 281 s each on 16 vCPUs (AMD EPYC).", "r²SCAN+rVV10 single point of a clean slab, with the search for lower states, in the DFT code (96 atoms): 1,159 s on 16 vCPUs (AMD EPYC).", "r²SCAN+rVV10 states of a free atom in the DFT code (1 atoms): 32 s on 8 vCPUs (AMD EPYC).", "r²SCAN+rVV10 points that settle a minimum, and its search for lower states, in the DFT code (97 atoms): 2,606 s on 32 vCPUs (AMD EPYC 9755).", "r²SCAN+rVV10 points that settle a saddle, and its search for lower states, in the DFT code (97 atoms): 1,222 s on 32 vCPUs (Intel Xeon).", "RPBE relaxation of a clean slab, 2 runs (96 atoms): 234 to 774 s each on 16 vCPUs (AMD EPYC).", "RPBE single point of a clean slab, with the search for lower states, in the DFT code (96 atoms): 645 s on 16 vCPUs (AMD EPYC).", "RPBE states of a free atom in the DFT code (1 atoms): 16 s on 8 vCPUs (AMD EPYC).", "RPBE points that settle a minimum, and its search for lower states, in the DFT code (97 atoms): 781 s on 16 vCPUs (Intel Xeon).", "RPBE points that settle a saddle, and its search for lower states, in the DFT code (97 atoms): 1,192 s on 16 vCPUs (Intel Xeon 6975P-C)."]}